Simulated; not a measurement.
{"formula": "Mg30ZnMnO32", "space_group": "P4/mmm", "property": "relaxed structure and formation energy", "method": {"name": "r²SCAN+U (U = 1.7 eV on Mn)", "program": "dft", "known_error": "On oxides and halides with a U in our tests, it missed measured formation enthalpies by 0.03 eV per atom and volumes by 1% on average. Its competing phases and elements may have used any of our builds. Put on one zero, their energies agreed within 0.13 meV per atom in nine of ten, but about one magnetic run in fifty ended in another state."}, "notes": ["A learned potential took the relaxation's first steps, and DFT finished it. No distortion of lower symmetry was looked for, except any that an order of spins or orbitals brings, so the crystal may be unstable against one.", "The hull is built from a list of measured and predicted phases of these elements, in the same method. Most of those were relaxed by a learned potential and then loosely by DFT, which in a few left the potential's cell as it was.", "The energies of the metals with a U, and of O₂, F₂ and Cl₂, each have a shift that is fitted to measured formation enthalpies.", "A label such as Mg1 counts that element's sites, in the structure's order.", "The formation energy is relative to hcp Mg, hcp Zn, Mn's fitted energy and O₂'s fitted energy.", "In our tests on oxides of divalent Mn or Ni, the gap in r²SCAN with a U was mostly too narrow, by up to 1.8 eV.", "r²SCAN+U can choose the wrong magnetic order, or give one to a crystal that really has none."], "caution": "Some of these results are doubtful; see the notes after them.", "structure": {"cell": {"a": 8.434, "c": 8.428}, "sites": [["Mg", "1a", 0, 0, 0], ["Mg", "1b", 0, 0, 0.5], ["Mg", "2e", 0, 0.5, 0.5], ["Mg", "2f", 0, 0.5, 0], ["Mg", "4j", 0.25, 0.25, 0], ["Mg", "4k", 0.2491, 0.2491, 0.5], ["Mg", "8s", 0.25, 0, 0.2499], ["Mg", "8t", 0.2489, 0.5, 0.2488], ["Zn", "1c", 0.5, 0.5, 0], ["Mn", "1d", 0.5, 0.5, 0.5], ["O", "2g", 0, 0, 0.2499], ["O", "2h", 0.5, 0.5, 0.2454], ["O", "4i", 0, 0.5, 0.2495], ["O", "4l", 0.2495, 0, 0], ["O", "4m", 0.2491, 0, 0.5], ["O", "4n", 0.2457, 0.5, 0], ["O", "4o", 0.2435, 0.5, 0.5], ["O", "8r", 0.2504, 0.2504, 0.25]], "relaxed_in": "r²SCAN+U (U = 1.7 eV on Mn)", "before_relaxation": {"source": "a calculated one from the Materials Project", "space_group": "P4/mmm", "cell": {"a": 8.541, "c": 8.552}, "sites": [["Mg", "1a", 0, 0, 0], ["Mg", "1b", 0, 0, 0.5], ["Mg", "2e", 0, 0.5, 0.5], ["Mg", "2f", 0, 0.5, 0], ["Mg", "4j", 0.2502, 0.2502, 0], ["Mg", "4k", 0.2498, 0.2498, 0.5], ["Mg", "8s", 0.2502, 0, 0.2498], ["Mg", "8t", 0.2505, 0.5, 0.2498], ["Zn", "1c", 0.5, 0.5, 0], ["Mn", "1d", 0.5, 0.5, 0.5], ["O", "2g", 0, 0, 0.2502], ["O", "2h", 0.5, 0.5, 0.2465], ["O", "4i", 0, 0.5, 0.2505], ["O", "4l", 0.2496, 0, 0], ["O", "4m", 0.25, 0, 0.5], ["O", "4n", 0.2459, 0.5, 0], ["O", "4o", 0.2466, 0.5, 0.5], ["O", "8r", 0.2503, 0.2503, 0.2502]]}}, "values": {"formation_energy_eV_per_atom": -2.965, "energy_above_hull_meV_per_atom": 7, "band_gap_eV": 3.37, "density_g_per_cm3": 3.77, "volume_Å3_per_atom": 9.37, "magnetic_order": "ferromagnetic", "kind_of_order_is_decided_in_this_method": false, "net_moment_μB_per_formula_unit": 5.0, "dimensions_of_bonding": 3, "is_polar": false, "nearest_neighbours_Å": {"Mg–O": 2.05, "Zn–O": 2.07, "Mn–O": 2.15}, "neighbours": {"Mg1, Mg2, Mg3, Mg4, Mg5, Mg6, Mg7 and Mg8": "6 O at 2.05 to 2.12 Å [MgO₆ octahedron]", "Zn": "6 O (2 at 2.07 and 4 at 2.14 Å) [ZnO₆ octahedron]", "Mn": "6 O (2 at 2.15 and 4 at 2.16 Å) [MnO₆ octahedron]", "O1, O3, O4, O5 and O8": "6 Mg at 2.10 to 2.12 Å", "O2": "1 Zn at 2.07 Å, 4 Mg at 2.12 Å and 1 Mn at 2.15 Å", "O6": "5 Mg (1 at 2.07, 2 at 2.10 and 2 at 2.11 Å) and 1 Zn at 2.14 Å", "O7": "5 Mg (1 at 2.05 and 4 at 2.12 Å) and 1 Mn at 2.16 Å"}, "shortest_distances_of_other_pairs_Å": {"Mg–Mg": 2.97, "Mg–Zn": 2.98, "Mg–Mn": 2.99}, "lowest_mixture_of_other_formulas": [{"formula": "MgO", "space_group": "Fm-3m", "share_of_atoms": 0.938, "formation_energy_eV_per_atom": -3.047, "structure_is_from": "the Materials Project"}, {"formula": "MnO", "space_group": "Fm-3m", "share_of_atoms": 0.031, "formation_energy_eV_per_atom": -1.97, "structure_is_from": "the Materials Project"}, {"formula": "ZnO", "space_group": "P6_3mc", "share_of_atoms": 0.031, "formation_energy_eV_per_atom": -1.71, "structure_is_from": "the Materials Project"}], "energy_above_that_mixture_meV_per_atom": 7}, "notes_on_the_results": {"notes": ["Through its 6 O, each Mg shares edges with 10 to 12 Mg, 0 to 1 Zn and 0 to 1 Mn, and corners with 4 to 6 Mg (Mg–O–Mg 177 to 180°), 0 to 2 Zn and 0 to 2 Mn. Through its 6 O, Zn shares edges with 12 Mg, and corners with 4 Mg and 2 Mn. Through its 6 O, Mn shares edges with 12 Mg, and corners with 4 Mg and 2 Zn.", "The magnetic order is undecided, since the lowest states are too close to rank with confidence. The spins lie 8.4 Å or more apart and hardly couple, so they would be paramagnetic at all but the lowest temperatures.", "Occupations of the d shells' natural orbitals, out of 1 for each spin, with U = 1.7 eV on Mn: Mn, majority 1.00 × 4, 0.99 and minority 0.11 × 2, 0.04 × 3.", "Whether the band gap is direct is left open, since the calculated cell is nearly 32 copies of a smaller one, whose bands it folds together."]}, "run_times": {"relaxation_and_ground_state": ["The learned potential PET-OMat, first guess at the structure, which DFT may not use (64 atoms): 7 s on 4 vCPUs (Intel Xeon).", "r²SCAN+U single point, 11 runs (spin-polarised): from 7 s (64 atoms, 16 k-points, light settings) to 81 s (128 atoms, 48 k-points) on 16 vCPUs, summing to 5.9 min.", "r²SCAN+U relaxation (64 atoms, 3×3×3 k-mesh, spin-polarised, 5 steps): 44 s on 16 vCPUs (Intel Xeon).", "r²SCAN+U single point with band energies, 2 runs (64 atoms, 96 k-points, spin-polarised): 18 s (bands at 5 k-points) and 2.4 min (bands at 53 k-points) on 16 vCPUs.", "Together these used 2.5 vCPU-hours."]}}